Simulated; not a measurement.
{"material": "amorphous SiO₂/largely crystalline HfO₂ with an oxide layer of 50% La and 50% Y", "family": "dipole layers between amorphous silica and largely crystalline hafnia", "design": {"dopant": "Y", "codopant": "La", "share": 50}, "added_cations_1e14_per_cm2": {"La": 3.63, "Y": 3.63}, "method": "Learned potentials made this structure. NEP89 quenched the two films, and PET-MAD relaxed them, and then, with every mass set to 25 u, melted the middle of the stack at 5000 K, held it at 3200 K for 4.5 ps, cooled it to 1400 K in 9 ps and then to 100 K, and relaxed it. r²SCAN at 500 eV (PAW, Γ point, dipole correction) then relaxed it for up to 12 steps, towards 0.12 eV/Å. Atoms tagged 0 stayed where the potentials put them, and those tagged 2 moved as one body. The undoped stacks' and crystalline oxides' values were calculated beforehand in the DFT code, with the same PAW files. A threshold shift is the vacuum step of a blank, which is the same stack with a layer of HfO₂, less this stack's.", "check_against_measurements": "This method missed its check: for six elements, differences between mean shifts were 0.32 V off, where 0.25 was allowed and predicting no change gives 0.44. That supports a large change's direction, and not its size. The other quantities are unchecked. Measured with Y alone, in other stacks: −0.14 V for 0.1 nm of its oxide, and −0.22 V for 0.7 nm (Zheng et al., IEEE Transactions on Electron Devices, 2022).", "limits": "There is no silicon channel, gate metal or fixed charge, and the layer was put at the interface by hand. The potentials have no explicit long-range electrostatics. PET-MAD's energies favour large dipoles more than r²SCAN's do, so it probably exaggerates differences between layers. The slab's free faces can set its gap. The melt's height is fixed by an assumed volume for each oxide, which the added thickness mostly repeats.", "note": "This is one small glass. Its step scatters from glass to glass by 0.6 to 1.2 V, depending on the layer, so only the mean of many is a prediction. A state's shares are as the DFT code divides it among the atoms, and another division would give other shares.", "zero_of_the_shifts": "The blank only adds HfO₂ to HfO₂, which should shift nothing, yet its vacuum step lies 0.26 ± 0.05 V from that of the stack with no layer, for an unknown cause. So the zero of these shifts is unsure by about that much, and those from the blank were mostly more negative than the measured ones.", "threshold_shift_of_all_cells_V": {"mean": -0.47, "standard_error": 0.073, "cells": 127, "mean_from_the_stack_with_no_layer": -0.209}, "r2SCAN": {"vacuum_step_hafnia_less_silica_eV": -0.681, "slab_gap_eV": 4.182, "highest_filled_state_shares": {"O": 0.95, "Si": 0.0, "Hf": 0.05, "Y": 0.0, "La": 0.0}, "lowest_empty_state_shares": {"O": 0.55, "Si": 0.02, "Hf": 0.2, "Y": 0.07, "La": 0.15}, "threshold_shift_V": -0.959, "largest_force_left_eV_per_angstrom": 0.254, "dopants": {"La": {"effective_coordination_number": 4.92, "oxygen_bond_angstrom": 2.409, "share_of_its_oxygens_on_Si": 0.47, "share_of_its_oxygens_on_Hf": 0.47}, "Y": {"effective_coordination_number": 4.76, "oxygen_bond_angstrom": 2.218, "share_of_its_oxygens_on_Si": 0.38, "share_of_its_oxygens_on_Hf": 0.5}}, "Si_O_Si_bridges": 42, "oxygens_on_one_Si": 12, "O_O_bonds": 0}, "HSE06_on_that_structure": {"vacuum_step_hafnia_less_silica_eV": -0.772, "slab_gap_eV": 5.254}, "structure_from_the_learned_potentials": {"cell_angstrom": [10.5, 10.5, 29.0], "elements": "O O Si O Si O Si O O O O Si O Si O O Si O O O O O O Si O O O O Si O O O Si Si Si O O Si O O Si O Si O O Si Si O O Si O Si Si O Si Si O O O O O O O O O O O Si O O Si Si O O Hf Hf O O O Hf Hf O O O O Hf Hf O Hf O Hf Hf O O O O O O O Hf Hf O O O O O O O O O Hf Hf O O O Hf Hf O O Hf O Hf O O O O Hf O Hf Hf O Hf Hf O O O O O Hf O Hf O O O Y La O La O Y O La O O Y O O O O O O Y O La", "tags": "00001100111011010101000000110000100001011011001110101111010001100100101011122122111212212221211121221111211112211212122221222111222112221212122111111111111111111111", "positions_angstrom": [[2.664, 7.051, 7.356], [5.564, 3.476, 7.827], [6.219, 0.589, 6.857], [2.446, 10.055, 8.767], [3.701, 3.562, 15.041], [9.659, 1.604, 11.969], [6.163, 3.412, 6.326], [1.375, 8.033, 5.323], [4.565, 8.607, 14.193], [6.755, 6.577, 9.91], [0.263, 6.98, 12.169], [8.824, 4.387, 7.144], [4.506, 4.974, 14.894], [6.335, 10.124, 10.904], [7.292, 1.156, 7.969], [0.915, 5.594, 10.04], [5.41, 6.345, 5.833], [4.118, 6.915, 9.809], [6.736, 7.254, 5.524], [0.155, 0.05, 9.934], [0.376, 8.959, 7.574], [8.032, 5.595, 7.824], [9.531, 3.603, 8.385], [0.558, 3.048, 8.407], [3.46, 4.846, 8.405], [6.916, 9.828, 6.122], [5.77, 1.054, 10.342], [7.838, 10.412, 10.32], [0.179, 8.973, 5.976], [4.008, 6.889, 5.139], [3.392, 2.081, 8.427], [5.607, 4.732, 5.509], [0.782, 4.271, 10.941], [7.649, 8.38, 6.314], [3.836, 6.4, 8.283], [9.908, 4.815, 6.004], [5.872, 1.86, 5.86], [0.315, 0.507, 11.5], [5.21, 6.528, 7.432], [1.156, 8.184, 9.984], [8.707, 2.931, 11.692], [7.77, 8.082, 7.925], [5.498, 7.351, 10.539], [9.284, 7.052, 9.822], [9.162, 8.438, 5.677], [3.307, 0.58, 7.805], [7.994, 6.813, 8.891], [10.455, 9.809, 12.545], [7.731, 3.306, 12.882], [0.934, 4.253, 5.898], [1.789, 4.145, 12.179], [4.21, 3.451, 8.691], [7.275, 1.318, 9.593], [5.547, 8.935, 10.202], [0.968, 9.459, 9.015], [5.918, 8.457, 13.365], [0.987, 2.714, 5.277], [4.421, 3.451, 10.289], [1.383, 4.032, 7.428], [1.86, 5.415, 5.265], [4.829, 0.07, 7.553], [1.092, 3.0, 9.932], [7.958, 2.6, 10.261], [2.594, 0.757, 6.35], [7.766, 3.491, 6.345], [6.366, 9.865, 12.515], [0.278, 0.039, 5.469], [2.464, 6.873, 5.736], [7.28, 8.281, 14.229], [0.528, 1.597, 7.658], [0.234, 6.988, 10.575], [1.073, 1.298, 6.128], [9.426, 5.628, 17.977], [8.935, 5.915, 14.829], [8.638, 5.149, 19.733], [2.362, 8.589, 23.44], [0.892, 8.592, 22.047], [1.703, 4.569, 18.871], [8.862, 8.6, 21.84], [2.364, 1.588, 23.44], [6.189, 10.193, 18.665], [10.138, 10.284, 20.176], [10.1, 6.79, 20.226], [1.216, 10.341, 23.861], [4.095, 2.576, 13.848], [2.363, 5.086, 23.438], [10.28, 3.339, 22.325], [4.613, 3.484, 19.875], [7.617, 5.091, 23.424], [3.661, 6.838, 23.81], [5.026, 6.84, 22.334], [3.213, 0.855, 17.087], [3.66, 10.339, 23.815], [4.774, 6.836, 20.183], [7.581, 6.967, 19.911], [2.146, 7.258, 14.444], [8.863, 1.59, 21.842], [7.269, 1.999, 18.544], [0.895, 5.088, 22.042], [5.024, 10.34, 22.337], [0.692, 6.512, 18.403], [4.897, 8.485, 18.129], [1.576, 1.823, 17.501], [6.878, 4.739, 18.863], [3.609, 8.594, 21.854], [10.208, 8.286, 18.035], [2.367, 7.076, 19.389], [5.137, 1.082, 17.664], [7.627, 10.289, 20.025], [6.138, 8.591, 22.041], [5.027, 3.339, 22.334], [1.297, 3.751, 16.978], [9.582, 3.32, 20.066], [6.14, 1.588, 22.048], [9.886, 9.162, 15.362], [10.282, 6.84, 22.323], [3.465, 5.164, 19.714], [8.913, 6.843, 23.792], [6.47, 10.338, 23.859], [7.615, 8.591, 23.426], [8.866, 5.092, 21.839], [3.554, 8.684, 19.677], [1.216, 3.34, 23.861], [8.912, 10.343, 23.803], [3.612, 1.587, 21.854], [2.078, 3.823, 15.091], [8.917, 1.398, 19.741], [9.452, 0.965, 17.812], [7.618, 1.589, 23.43], [10.278, 10.343, 22.327], [3.66, 3.335, 23.81], [8.417, 2.285, 16.624], [5.607, 3.288, 18.06], [6.14, 5.091, 22.04], [6.471, 3.343, 23.855], [1.219, 6.837, 23.856], [2.338, 10.34, 15.646], [8.911, 3.341, 23.796], [8.875, 8.594, 19.702], [3.612, 5.086, 21.854], [6.143, 6.737, 18.478], [0.894, 1.591, 22.045], [6.472, 6.842, 23.854], [4.913, 10.151, 20.175], [8.518, 7.53, 16.195], [0.586, 5.604, 14.026], [6.783, 3.472, 16.337], [3.847, 6.929, 15.933], [4.51, 5.374, 17.976], [8.67, 10.066, 13.796], [8.248, 1.119, 15.142], [2.046, 9.242, 13.581], [3.885, 2.967, 16.604], [1.857, 0.878, 11.876], [3.298, 2.574, 11.822], [1.438, 5.91, 16.643], [2.554, 9.917, 18.384], [9.751, 4.177, 11.495], [10.0, 3.429, 16.309], [7.501, 8.678, 18.032], [5.65, 7.288, 12.183], [0.444, 10.11, 17.068], [6.489, 6.596, 16.495], [6.961, 4.84, 14.456]]}, "structure_after_r2SCAN": {"cell_angstrom": [10.5, 10.5, 29.0], "elements": "O O Si O Si O Si O O O O Si O Si O O Si O O O O O O Si O O O O Si O O O Si Si Si O O Si O O Si O Si O O Si Si O O Si O Si Si O Si Si O O O O O O O O O O O Si O O Si Si O O Hf Hf O O O Hf Hf O O O O Hf Hf O Hf O Hf Hf O O O O O O O Hf Hf O O O O O O O O O Hf Hf O O O Hf Hf O O Hf O Hf O O O O Hf O Hf Hf O Hf Hf O O O O O Hf O Hf O O O Y La O La O Y O La O O Y O O O O O O Y O La", "tags": "00001100111011010101000000110000100001011011001110101111010001100100101011122122111212212221211121221111211112211212122221222111222112221212122111111111111111111111", "positions_angstrom": [[2.664, 7.051, 7.356], [5.564, 3.476, 7.827], [6.219, 0.589, 6.857], [2.446, 10.055, 8.767], [3.38, 3.135, 14.907], [9.732, 1.644, 11.823], [6.163, 3.412, 6.326], [1.375, 8.033, 5.323], [4.311, 8.376, 14.13], [6.721, 6.531, 9.882], [0.232, 6.962, 12.156], [8.824, 4.387, 7.144], [4.123, 4.583, 14.796], [6.192, 10.091, 10.863], [7.292, 1.156, 7.969], [0.902, 5.602, 10.016], [5.41, 6.345, 5.833], [4.042, 6.927, 9.786], [6.736, 7.254, 5.524], [0.066, 0.048, 9.81], [0.376, 8.959, 7.574], [8.032, 5.595, 7.824], [9.531, 3.603, 8.385], [0.558, 3.048, 8.407], [3.46, 4.846, 8.405], [6.916, 9.828, 6.122], [5.673, 1.013, 10.243], [7.748, 10.42, 10.438], [0.179, 8.973, 5.976], [4.008, 6.889, 5.139], [3.392, 2.081, 8.427], [5.607, 4.732, 5.509], [0.761, 4.272, 10.908], [7.649, 8.38, 6.314], [3.836, 6.4, 8.283], [9.908, 4.815, 6.004], [5.872, 1.86, 5.86], [0.267, 0.46, 11.386], [5.21, 6.528, 7.432], [1.135, 8.2, 10.003], [8.706, 2.896, 11.609], [7.77, 8.082, 7.925], [5.45, 7.317, 10.462], [9.252, 7.056, 9.827], [9.162, 8.438, 5.677], [3.307, 0.58, 7.805], [7.973, 6.807, 8.888], [10.311, 9.739, 12.341], [7.726, 3.163, 12.809], [0.934, 4.253, 5.898], [1.745, 4.094, 12.146], [4.21, 3.451, 8.691], [7.221, 1.291, 9.597], [5.571, 8.879, 10.053], [0.961, 9.459, 9.0], [5.64, 8.33, 13.272], [0.987, 2.714, 5.277], [4.435, 3.45, 10.279], [1.383, 4.032, 7.428], [1.86, 5.415, 5.265], [4.829, 0.07, 7.553], [1.109, 2.999, 9.915], [7.91, 2.59, 10.2], [2.594, 0.757, 6.35], [7.766, 3.491, 6.345], [6.045, 9.768, 12.448], [0.278, 0.039, 5.469], [2.464, 6.873, 5.736], [7.033, 8.081, 14.043], [0.528, 1.597, 7.658], [0.207, 6.983, 10.561], [1.073, 1.298, 6.128], [9.537, 4.483, 17.823], [8.679, 5.61, 14.708], [8.428, 4.459, 19.463], [2.063, 7.934, 23.155], [0.592, 7.937, 21.761], [1.506, 3.985, 18.616], [8.563, 7.945, 21.554], [2.065, 0.932, 23.154], [5.911, 9.647, 18.428], [9.873, 9.628, 19.844], [9.83, 6.164, 19.921], [0.917, 9.685, 23.576], [3.898, 2.258, 13.672], [2.064, 4.43, 23.152], [9.98, 2.683, 22.039], [4.373, 2.87, 19.639], [7.317, 4.435, 23.139], [3.362, 6.183, 23.525], [4.727, 6.184, 22.049], [2.895, 0.402, 16.854], [3.361, 9.683, 23.53], [4.525, 6.228, 19.914], [7.378, 6.314, 19.536], [1.877, 6.951, 14.392], [8.564, 0.934, 21.557], [6.967, 1.344, 18.313], [0.596, 4.433, 21.756], [4.725, 9.684, 22.052], [0.445, 5.91, 18.155], [4.638, 7.878, 17.875], [1.243, 1.329, 17.319], [6.684, 4.11, 18.568], [3.309, 7.938, 21.569], [9.844, 7.605, 17.678], [2.154, 6.48, 19.008], [4.822, 0.503, 17.436], [7.346, 9.67, 19.805], [5.839, 7.935, 21.756], [4.728, 2.683, 22.049], [0.76, 3.215, 16.779], [9.324, 2.633, 19.861], [5.841, 0.932, 21.762], [9.645, 8.842, 15.084], [9.982, 6.184, 22.038], [3.225, 4.541, 19.439], [8.614, 6.187, 23.507], [6.171, 9.682, 23.574], [7.316, 7.936, 23.141], [8.567, 4.436, 21.554], [3.285, 8.094, 19.393], [0.917, 2.684, 23.576], [8.612, 9.687, 23.517], [3.313, 0.931, 21.568], [1.744, 3.26, 14.968], [8.638, 0.754, 19.457], [9.158, 0.376, 17.511], [7.319, 0.933, 23.145], [9.979, 9.687, 22.042], [3.361, 2.68, 23.525], [8.068, 1.671, 16.339], [5.326, 2.675, 17.811], [5.841, 4.435, 21.755], [6.172, 2.688, 23.57], [0.919, 6.182, 23.57], [2.019, 9.908, 15.429], [8.612, 2.686, 23.51], [8.578, 7.987, 19.408], [3.313, 4.43, 21.568], [5.879, 6.093, 18.213], [0.595, 0.935, 21.76], [6.173, 6.186, 23.568], [4.625, 9.545, 19.916], [8.153, 7.331, 15.852], [0.349, 5.272, 13.985], [6.496, 2.935, 16.13], [3.548, 6.554, 15.814], [4.308, 4.752, 17.732], [8.476, 9.749, 13.51], [7.668, 0.564, 14.878], [1.801, 8.844, 13.32], [3.66, 2.421, 16.388], [1.827, 0.704, 11.723], [3.192, 2.447, 11.676], [1.133, 5.362, 16.364], [2.285, 9.339, 18.11], [9.708, 4.188, 11.418], [9.614, 2.738, 15.802], [7.221, 8.178, 17.772], [5.44, 7.204, 12.076], [0.219, 9.546, 16.886], [6.229, 6.129, 16.222], [6.669, 4.459, 14.408]]}, "run_times": ["melt and quench of 2 cells with the learned potential PET-MAD, 64 runs (164 atoms): 2,555 to 6,030 s each on 4 vCPUs (AMD EPYC, Intel Xeon).", "r²SCAN relaxation, 128 runs (164 atoms): 91 to 1,056 s each on 16 vCPUs (AMD EPYC, Intel Xeon).", "HSE06 single point, 4 runs (164 atoms): 394 to 1,043 s each on 16 vCPUs (AMD EPYC, Intel Xeon)."]}